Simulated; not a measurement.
{"formula": "Cu3PO4", "space_group": "P-43m", "property": "Seebeck coefficient against doping and temperature", "of": {"carriers": "electrons"}, "method": {"name": "Boltzmann equation at a constant relaxation time, on r²SCAN's bands with spin–orbit coupling", "program": "The DFT code and BoltzTraP2 26.3.1", "known_error": "In our tests on six undoped semimetals at 300 K, it had the wrong sign in four, and missed the measured coefficients by 9 to 177 μV/K. In later tests with the DFT code on ScAs and WSi₂, whose bands overlap by over 1 eV, it had the right signs, and missed their small coefficients by up to 7 μV/K. Our only test on a doped crystal whose bands overlap by over 0.1 eV in r²SCAN was Cu₃SbSe₄, which is really a semiconductor, and there it missed measured coefficients by up to 340 μV/K."}, "notes": ["BoltzTraP2 interpolated the bands from 257 k-points that symmetry leaves distinct, and misses further points near the edges by about 1 meV.", "Each mass is that of one parabolic band with as many electrons and the same conductivity or Seebeck coefficient. Those are of the electrons alone, and count the undoped crystal's own among them.", "While one sign of carrier conducts, the coefficient depends on how the relaxation time changes with energy, and not on its length. The second set of values has scattering in proportion to the density of states, which in doped crystals missed measurements by more, nearly always falling short, and sometimes had the wrong sign. Among undoped semimetals it had the measured sign in CoSi, NbP, NbAs, TaAs and ScAs, but on r²SCAN's bands not in Fe₂VAl.", "Doping only moves the Fermi level in the static crystal's bands, which is crude at 10²¹ per cm³. Phonon drag and polarons are left out, and whether the crystal can be so doped or so heated isn't calculated.", "The remaining notes are on the crystal's structure and ground state.", "r²SCAN binds monovalent Cu in oxides too weakly against divalent Cu and the metal, by about 0.1 eV for each Cu atom in our test against measurement. So it makes Cu₂O unstable against CuO and Cu, though the real one is stable.", "r²SCAN puts Cu's and Ag's filled d levels too high, so such a compound's gap is typically 0.8 to 1.5 eV too narrow, and can close."], "caution": "Some of these results are doubtful; see the notes after them.", "structure": {"cell": {"a": 4.471}, "sites": [["Cu", "3c", 0, 0.5, 0.5], ["P", "1a", 0, 0, 0], ["O", "4e", 0.1997, 0.1997, 0.1997]], "relaxed_in": "r²SCAN", "starting_structure": "a calculated one from the Open Quantum Materials Database"}, "values": {"net_doping_per_cm3": [1e+18, 1e+19, 1e+20, 1e+21], "seebeck_coefficient_microvolt_per_K": {"300 K": [11, 10, 5, -15], "600 K": [-3, -3, -8, -30], "900 K": [-20, -21, -24, -42]}, "seebeck_coefficient_with_scattering_by_density_of_states_microvolt_per_K": {"300 K": [-128, -127, -115, -7], "600 K": [-91, -90, -82, -16], "900 K": [-75, -75, -70, -26]}, "conductivity_over_relaxation_time_1e18_per_ohm_m_s": {"300 K": [23, 23, 23, 48], "600 K": [27, 27, 27, 48], "900 K": [32, 32, 33, 49]}, "undoped_seebeck_coefficient_microvolt_per_K": {"300 K": 11, "600 K": -3, "900 K": -20}, "undoped_seebeck_coefficient_with_scattering_by_density_of_states_microvolt_per_K": {"300 K": -128, "600 K": -91, "900 K": -75}, "undoped_conductivity_over_relaxation_time_1e18_per_ohm_m_s": {"300 K": 23, "600 K": 27, "900 K": 32}, "undoped_carriers_of_each_sign_per_cm3": {"300 K": 3.6e+20, "600 K": 4.4e+20, "900 K": 5.6e+20}, "fermi_level_above_the_conduction_band_bottom_eV": {"300 K": [0.37, 0.37, 0.38, 0.69], "600 K": [0.42, 0.42, 0.43, 0.69], "900 K": [0.47, 0.47, 0.49, 0.7]}, "conductivity_mass_in_electron_masses": {"300 K": [0.53, 0.53, 0.54, 0.59], "600 K": [0.54, 0.55, 0.55, 0.59], "900 K": [0.56, 0.56, 0.56, 0.6]}, "seebeck_mass_in_electron_masses": {"300 K": [0.49, 0.49, 0.49, 0.51], "600 K": [0.5, 0.5, 0.5, 0.51], "900 K": [0.5, 0.5, 0.5, 0.51]}, "highest_power_factor_over_relaxation_time_1e10_W_per_m_K2_s": {"300 K": 1.3, "600 K": 4.4, "900 K": 8.6}, "doping_at_that_power_factor_per_cm3": {"300 K": 6e+20, "600 K": 9e+20, "900 K": 1e+21}, "seebeck_coefficient_at_that_power_factor_microvolt_per_K": {"300 K": -20, "600 K": -32, "900 K": -42}, "overlap_of_these_bands_eV": 0.39}, "ground_state": {"method": "r²SCAN", "program": "dft", "energy_above_hull_meV_per_atom": 172, "magnetic_order": "none"}, "notes_on_the_results": {"notes": ["The undoped crystal's own electrons and holes change the coefficient by 10 μV/K or more up to 10²⁰ per cm³ at 300 K, up to 10²⁰ at 600 K and up to 10²⁰ at 900 K, and the second set's often at heavier doping and lower temperature too. Those values, of which some even have their sign reversed, hang on the overlap, and on giving electrons and holes the same relaxation time. r²SCAN can close a real gap. HSE06 gives these bands a gap of 1.15 eV.", "The bands have an overlap of 0.39 eV, against an overlap of 0.38 eV without spin–orbit coupling. A narrow gap or an overlap can change much with the method, and these results with it.", "Within 0.3 eV of their bottom, the conduction bands have minima at Γ (one valley).", "If the real crystal has a gap, even HSE06 may leave it too narrow or closed, since the structure was relaxed without one, which can move the bonds that set it.", "The undoped values hang on the overlap, and the coefficient above all on the assumption that electrons and holes have the same relaxation time. At 300 K the two sets disagree even in its sign, so the bands alone don't settle it.", "The highest power factor is sought among the dopings of 10¹⁷ to 10²¹ per cm³ that give the coefficient the carriers' own sign, and leave the Fermi level within 0.5 eV of the overlap. At 900 K it is still rising at one of those limits. At 300, 600 and 900 K its coefficient is under 100 μV/K in size, so the carriers' own conduction of heat would leave a poor thermoelectric."]}, "run_times": {"this_property": ["r²SCAN+SOC single point with band energies, 3 runs (8 atoms, 9×9×9 k-mesh): from 11 s (bands at 28 k-points) to 39 s (bands at 158 k-points) on 16 vCPUs, summing to 68 s.", "BoltzTraP2, band interpolation and Boltzmann transport (8 atoms, 28 bands, 257 irreducible k-points): 22 s on 4 vCPUs (Intel Xeon).", "BoltzTraP2, band interpolation and search for valleys (8 atoms, 28 bands, 257 irreducible k-points): 3 s on 4 vCPUs (Intel Xeon).", "Together these used 20 vCPU-minutes."]}}